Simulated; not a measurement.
{"reaction": "ZnMe(SiMe3) → ZnMe + SiMe3", "what": "Loss of SiMe3 from methyl(trimethylsilyl)zinc as a radical, in the gas", "ligands": {"Me": "methyl", "SiMe3": "trimethylsilyl"}, "about": "Each species is calculated as one uncharged molecule in vacuum, in its lowest form found, whatever its form in a real solid, liquid or vapour. Molecules are chosen to fill series, and some have never been made.", "series": ["Loss of SiMe3 from MMe(SiMe3) as a radical, in the gas", "Loss of X from ZnMeX as a radical, in the gas", "Loss of SiMe3 from Zn(SiMe3)Z as a radical, in the gas"], "method": {"program": "The DFT code, in Gaussian basis sets, with all electrons and scalar relativity (X2C).", "structures": "Shapes, conformers and spins were searched with the learned potential OrbMol-v2. The lowest few of each spin were then relaxed in PBE0-D3(BJ), which also gave the harmonic vibrations. That used x2c-TZVPPall on C and H, and the energies' basis on other atoms.", "energies": "Single points on those structures, each with a search for lower electronic states, in x2c-TZVPPall (quadruple zeta from K on) with added diffuse functions, and with no counterpoise correction. Open shells are unrestricted, and so is a singlet where that lowers it. Each species has the spin that is lowest in ωB97M-V, which is the main method. ωB97M(2) is a double hybrid.", "CCSD(T)": "On restricted Hartree–Fock orbitals, in x2c-TZVPPall, plus MP2's change on going to x2c-QZVPPall with added diffuse functions. Hf to Hg instead have cc-pwCVTZ-PP and cc-pwCVQZ-PP, with core potentials. The valence is correlated, with any shells just under it, and the rest is frozen. It isn't extrapolated to a complete basis.", "thermal_terms": "An ideal gas at 1 bar, of rigid rotors with PBE0-D3(BJ)'s unscaled harmonic vibrations. The entropy of modes under about 100 cm⁻¹ is damped by Grimme's formula. Only one conformer counts, so entropies and free energies of floppy molecules are rough. All the methods share these terms, and the spin–orbit shift.", "charges_and_bond_orders": "Intrinsic charges and spin populations come from the DFT code's own form of intrinsic atomic orbitals, and bond orders are Wiberg–Mayer indices in similar orbitals.", "spin_orbit_coupling": "Only degenerate radicals' first-order lowering is counted, from their PBE0 orbitals, or for a free atom from the DFT code's built-in PBE atom."}, "check_against_measurements": "On 36 measured main-group bond enthalpies (nearly all to H, halogens or alkyls, and none of them to Ga or In), ωB97M-V is off by a mean of 10 kJ/mol (3.1%), and passes the marks that were set beforehand. Its changes between like molecules are 18% off, and 40 of the 40 clear ones have the right sign. The other methods' mean errors are PBE0-D3(BJ) 4.7% on 39, r²SCAN-D4 5.4% on 39, ωB97M(2) 3.3%, CCSD(T) 3.3% on 38. Cases that the two ωB97M functionals were probably fitted to don't count for those.", "check_of_the_search": "Of 139 random reactions that were searched again, with 2.5 times the effort and other random starts, 0 of 263 species and 2 of 32 saddles came out over 4 kJ/mol lower. The largest fall in a barrier was 41 kJ/mol (13%). The reaction enthalpies moved by a mean of 0.1 kJ/mol (0.04%). That leaves out 1 whose repeat hadn't ended.", "products_less_reactants": {"enthalpy_at_298_K_kJ_per_mol": {"ωB97M-V": 285.9, "PBE0-D3(BJ)": 267.6, "r²SCAN-D4": 262.1, "ωB97M(2)": 286.4, "CCSD(T)": 291.8}, "agreement": "The 5 values agree on its sign. They span 30 kJ/mol, or 10% of ωB97M-V's.", "its_parts_kJ_per_mol": {"ωB97M-V electronic energy": 293.0, "spin–orbit shift": 0.0, "PBE0-D3(BJ) zero-point energy": -6.6, "heating to 298 K": -0.5}, "PBE0-D3(BJ)_entropy_at_298_K_J_per_mol_K": 155, "ωB97M-V_Gibbs_energy_at_1_bar_kJ_per_mol": {"298 K": 240, "500 K": 206, "700 K": 174}, "D3(BJ)_dispersion's_part_of_PBE0's_value_kJ_per_mol": 7.6}, "the_broken_bond_in_PBE0-D3(BJ)": {"ligand": "SiMe3", "distances_Å": {"Zn–Si": 2.372}, "bond_order": 0.62, "relaxed_force_constant_N_per_m": 128, "ligand's_intrinsic_charge_e": -0.4, "ligand's_Bader_charge_e": -0.06, "electronic_energy_to_part_the_unrelaxed_fragments_kJ_per_mol": 279, "their_relaxation_afterwards_kJ_per_mol": {"the rest": -2, "the ligand": -3}}, "ceilings_on_the_rate": {"method": "A rough ceiling, as no path was searched: the equilibrium constant, times the rate at which the two products would rejoin if every collision of hard spheres 5 Å across did so, and at most kT/h. A barrier to rejoining, a change of spin or the need to line up makes the real rate lower, perhaps by powers of ten. It's the forward rate alone, in the high-pressure limit, so a small molecule at a reactor's pressure can be far slower, and a surface far faster. The rates aren't checked against measurements, and an error of 10 kJ/mol changes one 8-fold at 300 °C. The methods share their entropies, whose error can be tenfold too, and isn't in the spread.", "200 °C": {"log10_of_the_rate_per_s": {"ωB97M-V": -13.5, "PBE0-D3(BJ)": -11.5, "r²SCAN-D4": -10.9, "ωB97M(2)": -13.5, "CCSD(T)": -14.1}, "spread_across_methods_in_powers_of_ten": 3.3, "in_ωB97M-V": {"set_by": "the products' parting", "ΔH_kJ_per_mol": 284, "log10_of_the_prefactor_of_exp(−ΔH/RT)_per_s": 17.8}}, "300 °C": {"log10_of_the_rate_per_s": {"ωB97M-V": -8.0, "PBE0-D3(BJ)": -6.3, "r²SCAN-D4": -5.8, "ωB97M(2)": -8.0, "CCSD(T)": -8.5}, "spread_across_methods_in_powers_of_ten": 2.7, "in_ωB97M-V": {"set_by": "the products' parting", "ΔH_kJ_per_mol": 282, "log10_of_the_prefactor_of_exp(−ΔH/RT)_per_s": 17.8}}, "400 °C": {"log10_of_the_rate_per_s": {"ωB97M-V": -4.1, "PBE0-D3(BJ)": -2.7, "r²SCAN-D4": -2.2, "ωB97M(2)": -4.1, "CCSD(T)": -4.6}, "spread_across_methods_in_powers_of_ten": 2.3, "in_ωB97M-V": {"set_by": "the products' parting", "ΔH_kJ_per_mol": 281, "log10_of_the_prefactor_of_exp(−ΔH/RT)_per_s": 17.7}}}, "species": [{"species": "ZnMe(SiMe3)", "name": "methyl(trimethylsilyl)zinc", "formula": "C4H12SiZn", "spin": "singlet", "starts_relaxed": {"by the learned potential": 24, "by DFT, until clearly higher": 1}, "in_PBE0-D3(BJ)": {"bonds_to_the_centre": [{"ligand": "Me", "count": 1, "distances_Å": {"Zn–C": 1.945}, "bond_order": 0.48, "relaxed_force_constant_N_per_m": 213, "ligand's_intrinsic_charge_e": -0.62}, {"ligand": "SiMe3", "count": 1, "distances_Å": {"Zn–Si": 2.372}, "bond_order": 0.62, "relaxed_force_constant_N_per_m": 128, "ligand's_intrinsic_charge_e": -0.4}], "angles_degrees": {"C–Zn–Si": [180]}, "centre's_charge_e": {"intrinsic": 1.02, "Bader": 0.49}, "dipole_moment_D": 0.38, "highest_filled_level_eV": -6.31, "orbital_gap_eV": 5.72, "zero_point_energy_kJ_per_mol": 383.7, "entropy_at_298_K_J_per_mol_K": 436, "strongest_harmonic_infrared_bands_[cm⁻¹,km/mol]": [[556, 57], [852, 89], [865, 155], [3034, 63], [3116, 62]], "atoms_Å": "Zn 0.000 0.000 0.000; C 1.412 1.327 -0.161; H 1.031 2.336 0.020; H 2.213 1.141 0.559; H 1.856 1.315 -1.161; C -1.429 -3.076 -0.966; Si -1.721 -1.620 0.199; C -3.406 -0.880 -0.221; C -1.820 -2.305 1.955; H -0.485 -3.580 -0.749; H -1.403 -2.755 -2.010; H -2.232 -3.812 -0.862; H -3.659 -0.055 0.447; H -4.188 -1.640 -0.125; H -3.433 -0.501 -1.245; H -2.618 -3.049 2.028; H -2.031 -1.517 2.682; H -0.886 -2.788 2.250"}}, {"species": "ZnMe", "name": "methylzinc", "formula": "CH3Zn", "spin": "doublet", "⟨S²⟩_in_ωB97M-V": 0.756, "starts_relaxed": {"by the learned potential": 16, "by DFT, until clearly higher": 3}, "in_PBE0-D3(BJ)": {"bonds_to_the_centre": [{"ligand": "Me", "count": 1, "distances_Å": {"Zn–C": 2.005}, "bond_order": 0.64, "relaxed_force_constant_N_per_m": 138, "ligand's_intrinsic_charge_e": -0.57}], "centre's_charge_e": {"intrinsic": 0.57, "Bader": 0.32}, "centre's_intrinsic_spin_population": 0.57, "dipole_moment_D": 0.25, "highest_filled_level_eV": -5.12, "orbital_gap_eV": 2.98, "zero_point_energy_kJ_per_mol": 89.6, "entropy_at_298_K_J_per_mol_K": 254, "strongest_harmonic_infrared_bands_[cm⁻¹,km/mol]": [[452, 9], [1099, 5], [1432, 8], [3048, 14], [3156, 14]], "atoms_Å": "Zn 0.000 0.000 0.000; C -0.576 1.167 -1.526; H -1.552 1.592 -1.293; H -0.636 0.559 -2.429; H 0.159 1.962 -1.656"}}, {"species": "SiMe3", "name": "trimethylsilyl radical", "formula": "C3H9Si", "smiles": "C[Si](C)C", "spin": "doublet", "⟨S²⟩_in_ωB97M-V": 0.751}], "run_times": ["search over shapes, conformers and spins, with the learned potential OrbMol-v2, 3 runs (5 to 18 atoms): 18 to 70 s each on 4 vCPUs (AMD EPYC).", "PBE0-D3(BJ) relaxations and vibrations, in the DFT code (18 atoms): 155 s on 8 vCPUs (AMD EPYC).", "single points in four functionals, with PBE0's charges and bond orders, in the DFT code (18 atoms): 131 s on 8 vCPUs (AMD EPYC).", "PBE0-D3(BJ) relaxations and vibrations, in the DFT code, 2 runs (5 to 13 atoms): 36 to 45 s each on 4 vCPUs (AMD EPYC).", "single points in four functionals, with PBE0's charges and bond orders, in the DFT code, 2 runs (5 to 13 atoms): 32 to 38 s each on 4 vCPUs (AMD EPYC).", "CCSD(T) in a triple-zeta basis, and MP2 in a quadruple-zeta one, in the DFT code, 2 runs (13 to 18 atoms): 49 to 327 s each on 16 vCPUs (AMD EPYC).", "CCSD(T) in a triple-zeta basis, and MP2 in a quadruple-zeta one, in the DFT code (5 atoms): 20 s on 4 vCPUs (AMD EPYC).", "PBE0-D3(BJ) single points of the two unrelaxed fragments, in the DFT code (5 atoms): 9 s on 4 vCPUs (AMD EPYC)."]}